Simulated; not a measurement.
{"formula": "NaCaCuF6", "space_group": "P-31c", "property": "magnetic ground state among collinear orders", "method": {"name": "r²SCAN", "program": "dft", "known_error": "On insulators without a U in our tests, it told rightly whether a magnet has a net moment or is an antiferromagnet in 124 of 135, missed measured ordered moments by 0.4 μB on average, and gave an order to 9 of 22 that really have none. Its competing phases and elements may have used any of our builds. Put on one zero, their energies agreed within 0.13 meV per atom in nine of ten, but about one magnetic run in fifty ended in another state."}, "notes": ["The moments are spins alone, and a site's is that within a sphere whose radius is about 0.4 of its atom's shortest bond."], "caution": "Some of these results are doubtful; see the notes after them.", "structure": {"cell": {"a": 5.546, "c": 9.048}, "sites": [["Na", "2b", 0, 0, 0], ["Ca", "2c", "1/3", "2/3", 0.25], ["Cu", "2d", "2/3", "1/3", 0.25], ["F", "12i", 0.0496, 0.3817, 0.634]], "relaxed_in": "r²SCAN", "starting_structure": "a calculated one from the Alexandria database"}, "values": {"magnetic_order": "ferromagnetic", "kind_of_order_is_decided_in_this_method": false, "net_moment_μB_per_formula_unit": 2.0, "magnetisation_T": 0.19, "site_moments_μB": {"Cu": 1.22, "F": 0.13}, "list_of_orders": [{"order": "parallel spins", "energy_meV_per_magnetic_atom": 0}, {"order": "spins opposed in 1/4 of the Cu–Cu pairs at 5.54 Å", "energy_meV_per_magnetic_atom": 0.2}, {"order": "spins opposed in half of the Cu–Cu pairs at 5.54 Å", "energy_meV_per_magnetic_atom": 0.4}, {"order": "spins opposed in 7/12 of the Cu–Cu pairs at 5.54 Å", "energy_meV_per_magnetic_atom": 0.4}]}, "ground_state": {"method": "r²SCAN", "program": "dft", "energy_above_hull_meV_per_atom": 33}, "notes_on_the_results": {"notes": ["By their coarse meshes of k-points, the list's energies can be several meV off.", "The lowest orders that were compared lie within 1 meV per magnetic atom of each other, so in this method the crystal would order only below about 10 K, if at all, unless other pairs of spins couple more strongly.", "The magnetic order is undecided, since the lowest states are too close to rank with confidence. One of them has opposed spins and no net moment, and the values are for another.", "This is the lowest state found from seven collinear starts. The list's distances and energies, per Cu, are from rougher runs with fewer k-points, on the structure relaxed from parallel spins. With the full k-points, and relaxed only where that promised a gain, the best other state lies 0.2 meV per Cu higher. The gap depends on the order: in r²SCAN and on the same k-points, another state, with opposed spins and no net moment, has a gap that is 0.06 eV wider. The list leaves out further states, from +0.5 up.", "Without a U, the gap in r²SCAN of a compound with moments on an open d shell can be several times too narrow."]}}